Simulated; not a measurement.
{"formula": "TiP2S6", "space_group": "Fdd2", "property": "large polarons", "method": {"name": "r²SCAN, by Fröhlich's model and Feynman's solution of it, from the band masses, the Born charges and the vibrations at Γ", "program": "dft", "known_error": "In our tests on six simple semiconductors and halides, the electrons' coupling lay within 20% of the value that follows from measurements in five (listed by Devreese, arXiv:cond-mat/0004497) and was half of it in CuCl (whose measured phonon we took from memory), and holes, edges of d or f bands and compounds of Pb, Bi or Po weren't tested."}, "notes": ["Masses are in electron masses, at the polar phonons' energy from each band edge, and α is the Fröhlich coupling. The model leaves out short-range forces, which can trap a carrier whatever its α.", "Here k is in the reciprocal vectors of the cell that is given.", "The remaining notes are on the crystal's structure and ground state.", "The gap in r²SCAN is typically 20 to 30% too narrow, by our tests."], "caution": "The crystal's structure or ground state is in some doubt; see the notes after the results.", "structure": {"cell": {"a": 7.944, "b": 11.28, "c": 21.172}, "sites": [["Ti", "8a", 0, 0, 0], ["P", "16b", 0.1086, 0.0626, 0.1634], ["S", "16b", 0.0188, 0.2292, 0.1738], ["S", "16b", 0.0308, 0.2723, 0.3293], ["S", "16b", 0.016, 0.2157, 0.9864]], "relaxed_in": "r²SCAN", "starting_structure": "a measured one from the Crystallography Open Database"}, "values": {"electron_frohlich_coupling": 2.3, "electron_polaron_binding_meV": 102, "electron_polaron_mass_m_e": 5.5, "hole_frohlich_coupling": 1.72, "hole_polaron_binding_meV": 76, "hole_polaron_mass_m_e": 2.6, "mean_longitudinal_polar_phonon_meV": 43}, "ground_state": {"method": "r²SCAN", "program": "dft", "energy_above_hull_meV_per_atom": 0, "magnetic_order": "none"}, "notes_on_the_results": {"notes": ["ε∞ is 5.53 and ε₀ is 9.35, and 1/ε∞ − 1/ε₀, as a mean over directions, is 0.0729. The longitudinal polar modes that screen most lie between 31 and 75 meV.", "Electrons, at a point near k = (0.59, 0, 0): the conductivity mass is 3.2, and α uses ⟨√m⟩² = 3.0. Summed over the polar modes, α is 2.30, and with a mean phonon of 43 meV the length √(ħ/2mω) is 5.5 Å. The polaron is bound by 102 meV, and its mass is 5.5. With the band's anisotropy, the coupling adds to the polaron's mass, to first order, as α = 2.73 would in a round band. By direction and band, the masses run from about 1.2 to 5.9 or more, so one mass stands for them only roughly. So heavy a carrier, with so short a length, may really be a small polaron, which this model doesn't describe. At 0.52 Å⁻¹ from this edge the band is still within 0.05 eV of it, where even the heaviest fitted mass would put it 0.17 eV away. So the band is flatter along that way than the model takes it to be, or has another valley there, and these carriers' values are rough.", "Holes, at a point near k = (0.47, 0.33, 0): the conductivity mass is 1.8, and α uses ⟨√m⟩² = 1.7. Summed over the polar modes, α is 1.72, and with a mean phonon of 43 meV the length √(ħ/2mω) is 7.2 Å. The polaron is bound by 76.0 meV, and its mass is 2.6.", "Each band within 0.12 eV of an edge is calculated out to 0.4 Å⁻¹ from it, and interpolated smoothly between the calculated directions. The conductivity mass is from the carriers' mean squared speed in those bands, by Boltzmann's weights. Their kT is set to two fifths of the phonons' energy, so that a parabolic band's current would be carried at that energy.", "For the coupling and the range of masses, a band is taken as a parabola in each direction, which understates α and the polaron's mass where it flattens further out. Where it doesn't reach the phonons' energy, the parabola is fitted where it comes nearest to that, and is rough. In the coupling, a split-off band counts by its Boltzmann factor at 300 K, or is left out if it's over 0.04 eV away and flat in some direction. A polaron's mass is the conductivity mass times the factor that Feynman's whole solution gives for the ellipsoid that best fits its band.", "The remaining notes are on the crystal's structure and ground state.", "Its volume ends 9% larger and its cell's a ends 7% longer than in the measured structure from which it began, which is beyond the usual error."]}, "run_times": {"this_property": ["r²SCAN DFPT Γ-point phonons, permittivity and Born charges with their ground state (18 atoms, 32 k-points, 32-point k-mesh for the density and further k-points of its own for the field's response): 57 s on 16 vCPUs (AMD EPYC).", "r²SCAN single point with band energies, 2 runs (18 atoms, 24 k-points): 25 s (bands at 99 k-points) and 25 s (bands at 197 k-points) on 16 vCPUs (AMD EPYC).", "r²SCAN single point with band energies, 3 runs (18 atoms, 24 k-points): from 9 s (bands at 1 k-point) to 87 s (bands at 169 k-points) on 4 vCPUs, summing to 1.8 min.", "Together these used 36 vCPU-minutes."]}}